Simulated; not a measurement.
{"formula": "RbSbS2", "space_group": "P-1", "property": "band gap", "method": {"name": "HSE06, without phonons or spin–orbit coupling, but for the values that name the coupling", "program": "dft", "known_error": "In our tests on 150 semiconductors to which it gave 1 to 4 eV, HSE06 missed the measured gap by 0.3 eV on average, and was up to about 1 eV too narrow in ionic ones."}, "notes": ["HSE06's band edges were sought on its k-mesh, at points where the ground state's bands lie at or near their edges, and where its own levels pointed to a narrower gap. So a place that symmetry doesn't fix is usually taken from those bands, and is only rough.", "The change that spin–orbit coupling makes to the gap is from HSE06 made self-consistent with it.", "Coordinates of k are in the reciprocal axes of the conventional cell.", "The remaining notes are on the crystal's structure and ground state.", "A measured crystal that otherwise matches it is reported with a distortion to a lower symmetry, which the calculated one lacks."], "caution": "The crystal's structure or ground state is in some doubt; see the notes after the results.", "values": {"band_gap_eV": 2.69, "gap_type": "indirect", "valence_top_at": "zone-boundary point k = (0.5, 0, 0)", "conduction_bottom_at": "near k = (0.14, −0.48, 0.26)", "least_direct_gap_eV": 2.72, "least_direct_gap_at": "zone-boundary point k = (0.5, 0, 0)", "band_gap_with_spin_orbit_eV": 2.67, "gap_type_with_spin_orbit": "indirect, but nearly direct", "least_direct_gap_with_spin_orbit_eV": 2.69}, "structure": {"cell": {"a": 6.449, "b": 6.466, "c": 12.098, "alpha": 101.12, "beta": 99.45, "gamma": 103.98}, "sites": [["Rb", "2i", 0.1703, 0.436, 0.3467], ["Rb", "2i", 0.2116, 0.8905, 0.078], ["Sb", "2i", 0.2848, 0.9875, 0.5871], ["Sb", "2i", 0.3054, 0.4164, 0.8462], ["S", "2i", 0.2614, 0.0236, 0.8179], ["S", "2i", 0.2918, 0.3752, 0.6239], ["S", "2i", 0.3053, 0.4224, 0.0921], ["S", "2i", 0.328, 0.983, 0.3666]], "relaxed_in": "r²SCAN+rVV10", "starting_structure": "a measured one from the Crystallography Open Database"}, "ground_state": {"method": "r²SCAN+rVV10", "program": "dft", "energy_above_hull_meV_per_atom": 0, "band_gap_eV": 2.14, "band_gap_with_spin_orbit_eV": 2.12, "magnetic_order": "none"}, "notes_on_the_results": {"notes": ["The remaining notes are on the crystal's structure and ground state.", "The crystal's relaxation began in space group P1 with 16 atoms in the primitive cell, and ended within 0.03 Å of the higher symmetry of space group P-1.", "Only estimates put some other structures of this formula higher, so one may still be lower. They rest partly on a stored DFT result in the DFT code's r²SCAN, shifted by a fit to the scale of the DFT code's r²SCAN+rVV10, and partly on a structure that a learned potential relaxed, and DFT didn't."]}, "run_times": {"this_property": ["HSE06 single point with band energies (16 atoms, 24 k-points, bands at 7 k-points): 25 s on 32 vCPUs (AMD EPYC).", "HSE06 single point with band energies (16 atoms, 12 k-points, bands at 1 k-point): 15 s on 16 vCPUs (AMD EPYC).", "HSE06+SOC single point with band energies (16 atoms, 12 k-points, bands at 1 k-point): 54 s on 32 vCPUs (AMD EPYC).", "Together these used 46 vCPU-minutes."]}}